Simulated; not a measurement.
{"series": "A free film of monoclinic (P2₁/c) ZrO2 with (-111) faces, 6 layers of cations thick, at its crystal's own lattice, with both faces ended alike, doped with 1 × (2 Gd for Zr and 1 O vacancy) in the cell", "what_changes": "the ending", "about": "These values are gathered from the members' own records, and the series may have further members that aren't given here. A pair of members is compared in the methods that have both. The methods disagree on it if two put it in opposite orders, each by more than any stated margin, and it's otherwise too close to tell if one is within that margin. Signs are counted likewise. A percentage is null where the mean size is within the margin. Agreement between methods doesn't show that they're right.", "quantities": [{"quantity": "the segregation energy from the middle to the top layer, in eV for each atom of the first-named dopant", "methods_and_checks": ["Single points, in VASP unless another code is named, on r²SCAN+rVV10 structures that the learned potential PET-MAD searched, at 0 K with static nuclei. One-shot HSE06 is HSE06's energy and levels on r²SCAN+rVV10's orbitals, without self-consistency. Each member is in the lowest form that was found to keep its phase and its dopants' depth, and their sites in those needn't be alike. r²SCAN+rVV10's segregation energies, against 4 estimated from annealed surfaces (Y in ZrO2 and Al2O3, Ca in MgO and Mg in Al2O3): 143% off on average (our mark is 50%), and 3 are too large in size; 4 of 4 have the right sign. This missed our marks. Their trends across dopants, and the solution energies, are unchecked. A search with twice the effort, from another seed, found a lower form, by over 0.05 eV a cell, in 3 of 35 of the dopants' depths that keep their phase. The largest gain was 1.05 eV a cell, or 70% of their mean solution energy."], "members": [{"member": "bare", "note": "Its record lists doubts. With the dopants in the second layer, the O vacancy has ended at or partly at the top face, so the values there include its own segregation.", "r²SCAN+rVV10": -1.038, "r²SCAN": -1.028, "PBEsol": -0.992, "LDA": -1.023, "one-shot HSE06": -1.045}, {"member": "2 × (H2O taken up) on each face", "r²SCAN+rVV10": -0.905, "r²SCAN": -0.896, "PBEsol": -0.839, "LDA": -0.853, "one-shot HSE06": -0.898}], "agreement": {"margin": 0.03, "all methods": {"on_each_member's_sign": {"agree": 2, "disagree": 0}, "on_each_pair's_order": {"agree": 1, "disagree": 0}}, "r²SCAN against r²SCAN+rVV10": {"on_each_member's_sign": {"agree": 2, "disagree": 0}, "on_each_pair's_order": {"agree": 1, "disagree": 0}, "mean_difference": 0.0095, "mean_absolute_difference_as_percent_of_the_mean_size": 1.0, "mean_absolute_difference_in_changes_between_members_as_percent_of_their_mean_size": 0.8}, "PBEsol against r²SCAN+rVV10": {"on_each_member's_sign": {"agree": 2, "disagree": 0}, "on_each_pair's_order": {"agree": 1, "disagree": 0}, "mean_difference": 0.056, "mean_absolute_difference_as_percent_of_the_mean_size": 5.8, "mean_absolute_difference_in_changes_between_members_as_percent_of_their_mean_size": 15.0}, "LDA against r²SCAN+rVV10": {"on_each_member's_sign": {"agree": 2, "disagree": 0}, "on_each_pair's_order": {"agree": 1, "disagree": 0}, "mean_difference": 0.0335, "mean_absolute_difference_as_percent_of_the_mean_size": 3.4, "mean_absolute_difference_in_changes_between_members_as_percent_of_their_mean_size": 27.8}, "one-shot HSE06 against r²SCAN+rVV10": {"on_each_member's_sign": {"agree": 2, "disagree": 0}, "on_each_pair's_order": {"agree": 1, "disagree": 0}, "mean_difference": 0.0, "mean_absolute_difference_as_percent_of_the_mean_size": 0.7, "mean_absolute_difference_in_changes_between_members_as_percent_of_their_mean_size": 10.5}}}, {"quantity": "the segregation energy from the middle to the second layer, in eV for each atom of the first-named dopant", "methods_and_checks": ["Single points, in VASP unless another code is named, on r²SCAN+rVV10 structures that the learned potential PET-MAD searched, at 0 K with static nuclei. One-shot HSE06 is HSE06's energy and levels on r²SCAN+rVV10's orbitals, without self-consistency. Each member is in the lowest form that was found to keep its phase and its dopants' depth, and their sites in those needn't be alike. r²SCAN+rVV10's segregation energies, against 4 estimated from annealed surfaces (Y in ZrO2 and Al2O3, Ca in MgO and Mg in Al2O3): 143% off on average (our mark is 50%), and 3 are too large in size; 4 of 4 have the right sign. This missed our marks. Their trends across dopants, and the solution energies, are unchecked. A search with twice the effort, from another seed, found a lower form, by over 0.05 eV a cell, in 3 of 35 of the dopants' depths that keep their phase. The largest gain was 1.05 eV a cell, or 70% of their mean solution energy."], "members": [{"member": "bare", "note": "Its record lists doubts. With the dopants in the second layer, the O vacancy has ended at or partly at the top face, so the values there include its own segregation.", "r²SCAN+rVV10": -0.545, "r²SCAN": -0.502, "PBEsol": -0.518, "LDA": -0.619, "one-shot HSE06": -0.512}, {"member": "2 × (H2O taken up) on each face", "r²SCAN+rVV10": -0.244, "r²SCAN": -0.246, "PBEsol": -0.257, "LDA": -0.274, "one-shot HSE06": -0.252}], "agreement": {"margin": 0.03, "all methods": {"on_each_member's_sign": {"agree": 2, "disagree": 0}, "on_each_pair's_order": {"agree": 1, "disagree": 0}}, "r²SCAN against r²SCAN+rVV10": {"on_each_member's_sign": {"agree": 2, "disagree": 0}, "on_each_pair's_order": {"agree": 1, "disagree": 0}, "mean_difference": 0.0205, "mean_absolute_difference_as_percent_of_the_mean_size": 5.7, "mean_absolute_difference_in_changes_between_members_as_percent_of_their_mean_size": 15.0}, "PBEsol against r²SCAN+rVV10": {"on_each_member's_sign": {"agree": 2, "disagree": 0}, "on_each_pair's_order": {"agree": 1, "disagree": 0}, "mean_difference": 0.007, "mean_absolute_difference_as_percent_of_the_mean_size": 5.1, "mean_absolute_difference_in_changes_between_members_as_percent_of_their_mean_size": 13.3}, "LDA against r²SCAN+rVV10": {"on_each_member's_sign": {"agree": 2, "disagree": 0}, "on_each_pair's_order": {"agree": 1, "disagree": 0}, "mean_difference": -0.052, "mean_absolute_difference_as_percent_of_the_mean_size": 13.2, "mean_absolute_difference_in_changes_between_members_as_percent_of_their_mean_size": 14.6}, "one-shot HSE06 against r²SCAN+rVV10": {"on_each_member's_sign": {"agree": 2, "disagree": 0}, "on_each_pair's_order": {"agree": 1, "disagree": 0}, "mean_difference": 0.0125, "mean_absolute_difference_as_percent_of_the_mean_size": 5.2, "mean_absolute_difference_in_changes_between_members_as_percent_of_their_mean_size": 13.6}}}, {"quantity": "the segregation energy from the second to the top layer, in eV for each atom of the first-named dopant", "methods_and_checks": ["Single points, in VASP unless another code is named, on r²SCAN+rVV10 structures that the learned potential PET-MAD searched, at 0 K with static nuclei. One-shot HSE06 is HSE06's energy and levels on r²SCAN+rVV10's orbitals, without self-consistency. Each member is in the lowest form that was found to keep its phase and its dopants' depth, and their sites in those needn't be alike. r²SCAN+rVV10's segregation energies, against 4 estimated from annealed surfaces (Y in ZrO2 and Al2O3, Ca in MgO and Mg in Al2O3): 143% off on average (our mark is 50%), and 3 are too large in size; 4 of 4 have the right sign. This missed our marks. Their trends across dopants, and the solution energies, are unchecked. A search with twice the effort, from another seed, found a lower form, by over 0.05 eV a cell, in 3 of 35 of the dopants' depths that keep their phase. The largest gain was 1.05 eV a cell, or 70% of their mean solution energy."], "members": [{"member": "bare", "note": "Its record lists doubts. With the dopants in the second layer, the O vacancy has ended at or partly at the top face, so the values there include its own segregation.", "r²SCAN+rVV10": -0.493, "r²SCAN": -0.526, "PBEsol": -0.475, "LDA": -0.405, "one-shot HSE06": -0.533}, {"member": "2 × (H2O taken up) on each face", "r²SCAN+rVV10": -0.661, "r²SCAN": -0.65, "PBEsol": -0.581, "LDA": -0.579, "one-shot HSE06": -0.645}], "agreement": {"margin": 0.03, "all methods": {"on_each_member's_sign": {"agree": 2, "disagree": 0}, "on_each_pair's_order": {"agree": 1, "disagree": 0}}, "r²SCAN against r²SCAN+rVV10": {"on_each_member's_sign": {"agree": 2, "disagree": 0}, "on_each_pair's_order": {"agree": 1, "disagree": 0}, "mean_difference": -0.011, "mean_absolute_difference_as_percent_of_the_mean_size": 3.8, "mean_absolute_difference_in_changes_between_members_as_percent_of_their_mean_size": 26.2}, "PBEsol against r²SCAN+rVV10": {"on_each_member's_sign": {"agree": 2, "disagree": 0}, "on_each_pair's_order": {"agree": 1, "disagree": 0}, "mean_difference": 0.049, "mean_absolute_difference_as_percent_of_the_mean_size": 8.5, "mean_absolute_difference_in_changes_between_members_as_percent_of_their_mean_size": 36.9}, "LDA against r²SCAN+rVV10": {"on_each_member's_sign": {"agree": 2, "disagree": 0}, "on_each_pair's_order": {"agree": 1, "disagree": 0}, "mean_difference": 0.085, "mean_absolute_difference_as_percent_of_the_mean_size": 14.7, "mean_absolute_difference_in_changes_between_members_as_percent_of_their_mean_size": 3.6}, "one-shot HSE06 against r²SCAN+rVV10": {"on_each_member's_sign": {"agree": 2, "disagree": 0}, "on_each_pair's_order": {"agree": 1, "disagree": 0}, "mean_difference": -0.012, "mean_absolute_difference_as_percent_of_the_mean_size": 4.9, "mean_absolute_difference_in_changes_between_members_as_percent_of_their_mean_size": 33.3}}}, {"quantity": "the solution energy in the middle, against the dopants' and the host's own compounds, in eV for each atom of the first-named dopant", "methods_and_checks": ["Single points, in VASP unless another code is named, on r²SCAN+rVV10 structures that the learned potential PET-MAD searched, at 0 K with static nuclei. One-shot HSE06 is HSE06's energy and levels on r²SCAN+rVV10's orbitals, without self-consistency. Each member is in the lowest form that was found to keep its phase and its dopants' depth, and their sites in those needn't be alike. r²SCAN+rVV10's segregation energies, against 4 estimated from annealed surfaces (Y in ZrO2 and Al2O3, Ca in MgO and Mg in Al2O3): 143% off on average (our mark is 50%), and 3 are too large in size; 4 of 4 have the right sign. This missed our marks. Their trends across dopants, and the solution energies, are unchecked. A search with twice the effort, from another seed, found a lower form, by over 0.05 eV a cell, in 3 of 35 of the dopants' depths that keep their phase. The largest gain was 1.05 eV a cell, or 70% of their mean solution energy."], "members": [{"member": "bare", "note": "Its record lists doubts. With the dopants in the second layer, the O vacancy has ended at or partly at the top face, so the values there include its own segregation.", "r²SCAN+rVV10": 0.673, "r²SCAN": 0.696, "PBEsol": 0.639, "LDA": 0.594, "one-shot HSE06": 0.678}, {"member": "2 × (H2O taken up) on each face", "r²SCAN+rVV10": 0.669, "r²SCAN": 0.693, "PBEsol": 0.618, "LDA": 0.56, "one-shot HSE06": 0.676}], "agreement": {"margin": 0.03, "all methods": {"on_each_member's_sign": {"agree": 2, "disagree": 0}, "on_each_pair's_order": {"agree": 0, "disagree": 0, "too_close_to_tell": 1}}, "r²SCAN against r²SCAN+rVV10": {"on_each_member's_sign": {"agree": 2, "disagree": 0}, "on_each_pair's_order": {"agree": 0, "disagree": 0, "too_close_to_tell": 1}, "mean_difference": 0.0235, "mean_absolute_difference_as_percent_of_the_mean_size": 3.5, "mean_absolute_difference_in_changes_between_members_as_percent_of_their_mean_size": null}, "PBEsol against r²SCAN+rVV10": {"on_each_member's_sign": {"agree": 2, "disagree": 0}, "on_each_pair's_order": {"agree": 0, "disagree": 0, "too_close_to_tell": 1}, "mean_difference": -0.0425, "mean_absolute_difference_as_percent_of_the_mean_size": 6.3, "mean_absolute_difference_in_changes_between_members_as_percent_of_their_mean_size": null}, "LDA against r²SCAN+rVV10": {"on_each_member's_sign": {"agree": 2, "disagree": 0}, "on_each_pair's_order": {"agree": 0, "disagree": 0, "too_close_to_tell": 1}, "mean_difference": -0.094, "mean_absolute_difference_as_percent_of_the_mean_size": 14.0, "mean_absolute_difference_in_changes_between_members_as_percent_of_their_mean_size": null}, "one-shot HSE06 against r²SCAN+rVV10": {"on_each_member's_sign": {"agree": 2, "disagree": 0}, "on_each_pair's_order": {"agree": 0, "disagree": 0, "too_close_to_tell": 1}, "mean_difference": 0.006, "mean_absolute_difference_as_percent_of_the_mean_size": 0.9, "mean_absolute_difference_in_changes_between_members_as_percent_of_their_mean_size": null}}}, {"quantity": "the solution energy in the top layer, against the dopants' and the host's own compounds, in eV for each atom of the first-named dopant", "methods_and_checks": ["Single points, in VASP unless another code is named, on r²SCAN+rVV10 structures that the learned potential PET-MAD searched, at 0 K with static nuclei. One-shot HSE06 is HSE06's energy and levels on r²SCAN+rVV10's orbitals, without self-consistency. Each member is in the lowest form that was found to keep its phase and its dopants' depth, and their sites in those needn't be alike. r²SCAN+rVV10's segregation energies, against 4 estimated from annealed surfaces (Y in ZrO2 and Al2O3, Ca in MgO and Mg in Al2O3): 143% off on average (our mark is 50%), and 3 are too large in size; 4 of 4 have the right sign. This missed our marks. Their trends across dopants, and the solution energies, are unchecked. A search with twice the effort, from another seed, found a lower form, by over 0.05 eV a cell, in 3 of 35 of the dopants' depths that keep their phase. The largest gain was 1.05 eV a cell, or 70% of their mean solution energy."], "members": [{"member": "bare", "note": "Its record lists doubts. With the dopants in the second layer, the O vacancy has ended at or partly at the top face, so the values there include its own segregation.", "r²SCAN+rVV10": -0.365, "r²SCAN": -0.333, "PBEsol": -0.353, "LDA": -0.43, "one-shot HSE06": -0.367}, {"member": "2 × (H2O taken up) on each face", "r²SCAN+rVV10": -0.236, "r²SCAN": -0.204, "PBEsol": -0.221, "LDA": -0.293, "one-shot HSE06": -0.221}], "agreement": {"margin": 0.03, "all methods": {"on_each_member's_sign": {"agree": 2, "disagree": 0}, "on_each_pair's_order": {"agree": 1, "disagree": 0}}, "r²SCAN against r²SCAN+rVV10": {"on_each_member's_sign": {"agree": 2, "disagree": 0}, "on_each_pair's_order": {"agree": 1, "disagree": 0}, "mean_difference": 0.032, "mean_absolute_difference_as_percent_of_the_mean_size": 10.6, "mean_absolute_difference_in_changes_between_members_as_percent_of_their_mean_size": 0.0}, "PBEsol against r²SCAN+rVV10": {"on_each_member's_sign": {"agree": 2, "disagree": 0}, "on_each_pair's_order": {"agree": 1, "disagree": 0}, "mean_difference": 0.0135, "mean_absolute_difference_as_percent_of_the_mean_size": 4.5, "mean_absolute_difference_in_changes_between_members_as_percent_of_their_mean_size": 2.3}, "LDA against r²SCAN+rVV10": {"on_each_member's_sign": {"agree": 2, "disagree": 0}, "on_each_pair's_order": {"agree": 1, "disagree": 0}, "mean_difference": -0.061, "mean_absolute_difference_as_percent_of_the_mean_size": 20.3, "mean_absolute_difference_in_changes_between_members_as_percent_of_their_mean_size": 6.2}, "one-shot HSE06 against r²SCAN+rVV10": {"on_each_member's_sign": {"agree": 2, "disagree": 0}, "on_each_pair's_order": {"agree": 1, "disagree": 0}, "mean_difference": 0.0065, "mean_absolute_difference_as_percent_of_the_mean_size": 2.8, "mean_absolute_difference_in_changes_between_members_as_percent_of_their_mean_size": 13.2}}}, {"quantity": "the change in the top's vacuum level over the bottom's, with the dopants in the top layer, in eV", "methods_and_checks": [{"for": ["bare"], "about": "Single points, in VASP unless another code is named, on r²SCAN+rVV10 structures that the learned potential PET-MAD searched, at 0 K with static nuclei. One-shot HSE06 is HSE06's energy and levels on r²SCAN+rVV10's orbitals, without self-consistency. Each member is in the lowest form that was found to keep its phase and its dopants' depth, and their sites in those needn't be alike. It hasn't been checked against measurements. A search with twice the effort, from another seed, found a lower form, by over 0.05 eV a cell, in 3 of 35 of the dopants' depths that keep their phase. The largest gain was 1.05 eV a cell, or 70% of their mean solution energy. A doped film often has several nearly tied forms, and which is lowest can change the vacuum's step by 1 eV, or as much as its whole size."}, {"for": ["2 × (H2O taken up) on each face"], "about": "Single points, in VASP unless another code is named, on r²SCAN+rVV10 structures that the learned potential PET-MAD searched, at 0 K with static nuclei. One-shot HSE06 is HSE06's energy and levels on r²SCAN+rVV10's orbitals, without self-consistency. Each member is in the lowest form that was found to keep its phase and its dopants' depth, and their sites in those needn't be alike. It hasn't been checked against measurements. A search with twice the effort, from another seed, found a lower form, by over 0.05 eV a cell, in 3 of 35 of the dopants' depths that keep their phase. The largest gain was 1.05 eV a cell, or 70% of their mean solution energy. With hydrogen on the faces, the levels depend on which of several nearly tied arrangements is lowest. In 33 of our first 94 watered films with several forms, those within 0.1 eV of each other differed by over 0.5 eV in the vacuum's step, and by up to 1.9 eV, or 30% of an ionisation energy. A doped film often has several nearly tied forms, and which is lowest can change the vacuum's step by 1 eV, or as much as its whole size."}], "members": [{"member": "bare", "note": "Its record lists doubts. With the dopants in the second layer, the O vacancy has ended at or partly at the top face, so the values there include its own segregation.", "r²SCAN+rVV10": -1.08, "r²SCAN": -1.09, "PBEsol": -1.05, "LDA": -1.04}, {"member": "2 × (H2O taken up) on each face", "r²SCAN+rVV10": -1.47, "r²SCAN": -1.48, "PBEsol": -1.43, "LDA": -1.43}], "agreement": {"margin": 0.05, "all methods": {"on_each_member's_sign": {"agree": 2, "disagree": 0}, "on_each_pair's_order": {"agree": 1, "disagree": 0}}, "r²SCAN against r²SCAN+rVV10": {"on_each_member's_sign": {"agree": 2, "disagree": 0}, "on_each_pair's_order": {"agree": 1, "disagree": 0}, "mean_difference": -0.01, "mean_absolute_difference_as_percent_of_the_mean_size": 0.8, "mean_absolute_difference_in_changes_between_members_as_percent_of_their_mean_size": 0.0}, "PBEsol against r²SCAN+rVV10": {"on_each_member's_sign": {"agree": 2, "disagree": 0}, "on_each_pair's_order": {"agree": 1, "disagree": 0}, "mean_difference": 0.035, "mean_absolute_difference_as_percent_of_the_mean_size": 2.7, "mean_absolute_difference_in_changes_between_members_as_percent_of_their_mean_size": 2.6}, "LDA against r²SCAN+rVV10": {"on_each_member's_sign": {"agree": 2, "disagree": 0}, "on_each_pair's_order": {"agree": 1, "disagree": 0}, "mean_difference": 0.04, "mean_absolute_difference_as_percent_of_the_mean_size": 3.1, "mean_absolute_difference_in_changes_between_members_as_percent_of_their_mean_size": 0.0}}}]}